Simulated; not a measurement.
{"formula": "K2TiS3", "space_group": "C2/c", "property": "band gap under pressure", "method": {"name": "r²SCAN+rVV10, from cells of slightly less and more volume with the shape and atoms relaxed, at 0 K", "program": "dft", "known_error": "In our tests of r²SCAN on nine mostly stiff crystals without moments, the gap's dE/d ln V was on average 1.0 eV from the measured one and its dE/dP 7 meV per GPa, though a soft crystal's error per GPa can be many times that."}, "notes": ["The remaining notes are on the crystal's structure and ground state.", "The gap in r²SCAN+rVV10 is typically 20 to 30% too narrow, by our tests."], "structure": {"cell": {"a": 11.555, "b": 8.312, "c": 6.493, "beta": 93.18}, "sites": [["K", "8f", 0.1576, 0.1659, 0.2234], ["Ti", "4e", 0, 0.5849, 0.25], ["S", "4e", 0, 0.8505, 0.25], ["S", "8f", 0.1398, 0.4862, 0.4999]], "relaxed_in": "r²SCAN+rVV10", "starting_structure": "a calculated one from the Materials Project"}, "values": {"gap_slope_with_pressure_meV_per_GPa": -55.3, "gap_slope_with_log_volume_eV": 1.63, "least_direct_gap_slope_with_log_volume_eV": 1.63, "hydrostatic_bulk_modulus_GPa": 29.4}, "ground_state": {"method": "r²SCAN+rVV10", "program": "dft", "energy_above_hull_meV_per_atom": 0, "band_gap_eV": 1.43, "magnetic_order": "none"}, "notes_on_the_results": {"notes": ["With 2% less and more volume (steps of 0.02 in ln V), and the shape and atoms relaxed, the pressure changes by +0.61 and −0.56 GPa, which is a bulk modulus of 29.4 GPa. Each 1% of volume changes a by 0.56%, b by 0.19% and c by 0.26%, and the angles too.", "The r²SCAN+rVV10 gap changes by −33 meV when squeezed and by +32 meV when stretched, so dE/d ln V is 1.63 eV and dE/dP is −55.3 meV per GPa.", "The gap stays direct, so the least direct gap has nearly the same slope."]}, "run_times": {"this_property": ["r²SCAN+rVV10 relaxation in a fixed cell, 7 runs (12 atoms, 144 k-points): from 11 s (1 step) to 27 s (3 steps) on 16 vCPUs (AMD EPYC), summing to 2.1 min.", "r²SCAN+rVV10 single point with band energies, 3 runs (12 atoms, 30 k-points, bands at 50 k-points): 7 to 9 s each on 16 vCPUs (AMD EPYC), summing to 25 s.", "Together these used 40 vCPU-minutes."]}}